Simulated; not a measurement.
{"formula": "Mg16ZnAl12", "space_group": "I-43m", "property": "optical response and colour of a metal", "method": {"name": "r²SCAN", "program": "dft", "known_error": "In our tests on 21 metals, its reflectance near 633 nm missed the measured one by 4 percentage points in the median, but by 19 to 28 in copper, TiN and AuAl₂, and in an earlier test by 38 in VN."}, "notes": ["The spectrum is that of independent particles, without local fields or spin–orbit coupling. The free electrons' damping isn't calculated, but taken as 0.1 eV. The transitions between bands are smeared by 0.1 eV, and their lifetimes, which would smooth peaks and dips, are left out.", "A reflectance is a flat surface's at normal incidence, and the colour is that of its mirror reflection in daylight. They and ε are means over polarisations. The film is free-standing and has that mean ε, and the sunlight is AM1.5G. The sphere is far smaller than the wavelength, and a value for a range is a mean over photon energy.", "The lowest plasmon is taken as the first energy at which ε₁ rises through zero with an ε₂ under 2, or under 5 if that zero is sharp. The strongest peak of energy loss can lie far higher. Over 8 eV ε₁ often grazes zero, so the plasmon can be many eV wide, and another zero could have counted. Its energy hasn't been tested against measurement."], "structure": {"cell": {"a": 10.442}, "sites": [["Mg", "8c", 0.1658, 0.1658, 0.1658], ["Mg", "24g", 0.1431, 0.1431, 0.4566], ["Zn", "2a", 0, 0, 0], ["Al", "24g", 0.0913, 0.0913, 0.723]], "relaxed_in": "r²SCAN", "starting_structure": "a calculated one from the Materials Project"}, "values": {"unscreened_plasma_energy_of_free_electrons_eV": 4.58, "lowest_plasmon_eV": 12.96, "interband_onset_eV": null, "reflectance_percent": {"450 nm": 85, "550 nm": 86, "633 nm": 84, "650 nm": 84}, "permittivity_at_633_nm": {"ε1": -39, "ε2": 27}, "interband_ε2": {"0.5 eV": 141, "0.75 eV": 117, "1 eV": 100, "1.25 eV": 79, "1.5 eV": 58, "2 eV": 25, "3 eV": 6.8, "5 eV": 1.2}, "plasmonic_quality_−ε1/ε2_at_633_nm": 1.5, "colour_CIELAB": {"L*": 94, "a*": -1, "b*": 0, "C*": 1}, "sunlight_absorbed_by_an_opaque_piece_percent": 17, "daylight_through_a_10_nm_film_percent": 12, "absorption_of_a_small_sphere_in_water_um2_per_um3": {"400 to 700 nm": 5.1, "700 to 1350 nm": 1.5}, "mean_interband_ε2_from_800_to_2500_nm": 96}, "ground_state": {"method": "r²SCAN", "program": "dft", "energy_above_hull_meV_per_atom": 31, "magnetic_order": "none"}, "notes_on_the_results": {"notes": ["With the transitions between bands, the lowest plasmon lies at 12.96 eV, where the mean ε₁ rises through zero and ε₂, with the free electrons' part, is 0.07.", "The mean ε₂ of the transitions between bands is already over 1 at 0.3 eV, the lowest energy that is looked at, so no onset is given. A clear window, in which it stays under 1 just above the plasmon, is looked for only where the plasmon lies under 5 eV.", "The absorption of a small sphere of it in water has no strong, clear peak between 0.5 and 5 eV, but rises to 82 μm² per μm³ by 5 eV. The sphere's plasmon needs ε₁ near −3.5 and a small ε₂.", "The remaining notes are on the crystal's structure and ground state.", "Another structure of this formula, one from the Materials Project in space group Cm, lies 23 meV per atom below the crystal."]}, "run_times": {"this_property": ["r²SCAN single point with independent-particle optics (29 atoms, 5×5×5 k-mesh, 272 bands, k·p interpolation between the k-points): 3.8 min on 4 vCPUs (Intel Xeon)."]}}